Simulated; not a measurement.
{"formula": "LiErP4O12", "space_group": "C2/c", "property": "lattice thermal conductivity", "of": {"temperature_K": 300}, "method": {"name": "the phonons' Boltzmann equation with three-phonon, four-phonon and isotope scattering, and wave-like tunnelling between branches, on forces from r²SCAN", "program": "Our DFT code, phono3py 4.13 and FourPhonon 1.3, with our own scripts for the force constants", "known_error": "In our test of r²SCAN near 300 K on 44 crystals that are bonded in three dimensions, it lay typically 13% above single crystals' measured values and 50% above polycrystals', and one in ten was off by a factor of 2."}, "notes": ["The crystal is taken as perfectly ordered, and any mixing of its elements on one kind of site, as in a solid solution, would usually lower the conductivity, and greatly if their masses differ widely.", "The conductivity is a mean over directions, for the perfect lattice as it is at 0 K, whether or not that survives to this temperature.", "The force constants were fitted to the forces in 70 randomly displaced supercells, with Born charges found by perturbation theory in our DFT code with r²SCAN.", "The strongest bonds set the cubic forces' share, which says little of a loosely held atom.", "The carriers' medians are weighted by the heat that each mode carries, and that of the free path needn't be the product of the other two. These medians follow whichever modes still carry the heat, so more scattering can raise them.", "Branches are counted from the lowest at each wavevector.", "The phonons' mesh has 150 wavevectors, and a listed mode's share of the heat is that of all its equivalent wavevectors together. The modes nearest Γ also stand for the longer waves that the mesh misses, so their shares, and those of the lowest frequencies, depend on the mesh.", "Tunnelling between branches is in the conductivity, and is left out of the shares of the heat and of the medians.", "The 4f levels of Er, which scatter phonons and hold heat in a real crystal, are left out.", "An element's sites are numbered in the order in which the structure lists them.", "Wavevectors q are in the reciprocal axes of the conventional cell.", "Our tests of these vibrations against measurement had no crystal with a partly filled 4f shell in the core.", "The remaining notes are on the crystal's structure and ground state.", "Er is calculated as trivalent, with its 4f electrons held in the core, so their moment and levels are left out. Its PAW file is pslibrary's, regenerated with an added f projector that was set by agreement with VASP.", "The gap in r²SCAN is usually too narrow, but the 4f levels that are left out, above all Pr's and Tb's, can really lie inside a wide gap, and make the real one narrower still."], "caution": "The crystal's structure or ground state is in some doubt; see the notes after the results.", "values": {"conductivity_W_per_m_K": 2.7, "conductivity_by_axis_W_per_m_K": {"a": 2.9, "b": 2.4, "c": 2.4}, "principal_conductivities_W_per_m_K": [2.4, 2.4, 3.2], "isotopically_pure_conductivity_W_per_m_K": 2.7, "conductivity_in_100_nm_grains_W_per_m_K": 2.0, "conductivity_by_axis_within_one_100_nm_grain_W_per_m_K": {"a": 2.1, "b": 2.0, "c": 1.8}, "frequency_below_which_heat_is_carried_in_100_nm_grains_cm-1": {"50%": 62, "90%": 356}, "percent_of_heat_by_the_lowest_three_branches_in_100_nm_grains": 63, "lattice_thermal_diffusivity_mm2_per_s": 1.2, "isochoric_heat_capacity_MJ_per_m3_K": 2.14, "heat_carriers": {"median_free_path_nm": 23, "median_speed_km_per_s": 3.0, "median_lifetime_ps": 7.1, "percent_of_heat_capacity_that_carries_half_the_heat": 0.63}, "frequency_below_which_heat_is_carried_cm-1": {"50%": 53, "90%": 210}, "percent_of_heat_by_frequency_cm-1": {"0 to 50": 43, "50 to 100": 37, "100 to 150": 7, "150 to 200": 3, "200 to 250": 1, "250 to 300": 0, "300 to 350": 1, "350 to 400": 1, "400 to 450": 1, "450 to 500": 1, "over 500": 5}, "percent_of_heat_by_branch": {"1": 19, "2": 30, "3": 24, "4": 3, "5": 3, "6": 1, "7 to 108": 21}, "modes_that_carry_the_most_heat": [{"branch": 3, "at": "q = (1/3, 0, 0)", "equivalent_wavevectors": 2, "frequency_cm-1": 53, "speed_km_per_s": 5.7, "lifetime_ps": 18, "percent_of_heat": 5.5}, {"branch": 3, "at": "q = (1/3, 0, −1/5)", "equivalent_wavevectors": 2, "frequency_cm-1": 41, "speed_km_per_s": 5.2, "lifetime_ps": 23, "percent_of_heat": 5.2}, {"branch": 2, "at": "q = (0, 0, 1/5)", "equivalent_wavevectors": 2, "frequency_cm-1": 27, "speed_km_per_s": 3.1, "lifetime_ps": 55, "percent_of_heat": 4.9}, {"branch": 2, "at": "q = (1/3, 0, −1/5)", "equivalent_wavevectors": 2, "frequency_cm-1": 25, "speed_km_per_s": 3.2, "lifetime_ps": 36, "percent_of_heat": 3.2}, {"branch": 2, "at": "q = (0, 1/5, 1/5)", "equivalent_wavevectors": 4, "frequency_cm-1": 49, "speed_km_per_s": 3.9, "lifetime_ps": 11, "percent_of_heat": 2.9}, {"branch": 3, "at": "q = (0, 0, 1/5)", "equivalent_wavevectors": 2, "frequency_cm-1": 47, "speed_km_per_s": 5.1, "lifetime_ps": 12, "percent_of_heat": 2.8}, {"branch": 2, "at": "q = (1/3, 1/5, 0)", "equivalent_wavevectors": 4, "frequency_cm-1": 49, "speed_km_per_s": 3.3, "lifetime_ps": 12, "percent_of_heat": 2.3}, {"branch": 2, "at": "q = (1/3, 1/5, −1/5)", "equivalent_wavevectors": 4, "frequency_cm-1": 40, "speed_km_per_s": 3.0, "lifetime_ps": 14, "percent_of_heat": 2.3}], "heat_capacity_weighted_anharmonic_linewidth_percent_of_frequency": 1.8, "cubic_forces_at_classical_thermal_displacements_percent_of_harmonic": 13, "four_phonon_percent_of_heat_carrying_phonons_scattering": 12, "tunnelling_percent_of_conductivity": 14}, "structure": {"cell": {"a": 16.163, "b": 7.006, "c": 9.51, "beta": 125.93}, "sites": [["Li", "4e", 0, 0.2075, 0.25], ["Er", "4e", 0, 0.7039, 0.25], ["P", "8f", 0.1368, 0.051, 0.6155], ["P", "8f", 0.1453, 0.352, 0.1933], ["O", "8f", 0.0645, 0.0023, 0.4265], ["O", "8f", 0.0687, 0.4198, 0.2215], ["O", "8f", 0.1122, 0.2156, 0.6838], ["O", "8f", 0.1274, 0.3831, 0.0229], ["O", "8f", 0.1554, 0.1274, 0.2341], ["O", "8f", 0.2454, 0.076, 0.6494]], "relaxed_in": "r²SCAN", "starting_structure": "a calculated one from the Materials Project"}, "ground_state": {"method": "r²SCAN", "program": "our DFT code", "energy_above_hull_meV_per_atom": 0, "magnetic_order_without_4f_moments": "none"}, "notes_on_the_results": {"notes": ["The direction of the lowest principal value lies along b.", "The conductivity would be 14% higher without four-phonon scattering, and unchanged in the relaxation-time approximation.", "Our own correction for the longest sound waves, which phono3py's mesh samples poorly, gives 16% of the conductivity.", "The grains' walls are taken to scatter every phonon. The conductivity in grains includes 0.36 W/(m K) of tunnelling, which was calculated again with the walls' scattering added to the modes' widths. The values by axis within one grain include tunnelling.", "Tunnelling isn't calculated again for the mean values without four-phonon scattering and with one isotope of each element, but is held at 0.36 W/(m K).", "By the fitted force constants, the lowest optical mode at Γ is 72 cm⁻¹, with 64% of its kinetic energy on Er and 25% on O; and the lowest mode of the waves that double the cell, at q = (0, 0, 1/2), is 53 cm⁻¹, moving the atoms mostly along b, with 38% of its kinetic energy on O, 37% on Er and 24% on P (13% on P2 and 12% on P1). A mode can be low because its atoms are heavy, so these shares needn't show which atom is held most loosely.", "A separate calculation of its harmonic spectrum, by frozen waves, found no imaginary mode at its own wavevectors.", "The remaining notes are on the crystal's structure and ground state.", "Learned potentials relaxed some other structures of this formula and put them higher, and DFT didn't calculate them, so one may still be lower."]}, "run_times": {"this_property": ["Drawing of randomly displaced supercells: 5 s on 4 vCPUs (AMD EPYC).", "Our DFT code, r²SCAN single point, 74 runs: from 7 s (144 atoms, 1 k-point) to 45 s (144 atoms, 2×2×2 k-mesh) on 16 vCPUs, summing to 22 min.", "Our DFT code, r²SCAN DFPT permittivity and Born charges with their ground state (36 atoms, 24 k-points): 3.5 min on 16 vCPUs (AMD EPYC).", "phono3py and FourPhonon, phonon Boltzmann transport with three-phonon scattering and randomly sampled four-phonon processes, after a fit of force constants to given forces (36 atoms, 150 three-phonon q-points): 15 min on 16 vCPUs (AMD EPYC).", "Together these used 11 vCPU-hours."]}}